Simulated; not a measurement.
{"formula": "VFeRu", "space_group": "P-3m1", "property": "plasma frequency and Fermi velocity", "method": {"name": "r²SCAN", "program": "The DFT code and BoltzTraP2 26.3.1", "known_error": "In our tests on 28 metals, its plasma frequencies missed the measured ones by 13% in the median and were mostly too high, most of all in the magnets Fe and FeSn, at 1.7 and 2.6 times the measured."}, "notes": ["BoltzTraP2 interpolated the bands from 306 irreducible k-points. The sums over the Fermi surface are at 300 K, without spin–orbit coupling. The plasma frequency is Drude's, unscreened. All electrons are taken to have one mean free path λ, which isn't calculated. Correlations that make electrons heavier are left out.", "These are the figures of the magnetic order that is given, and can change much with that order.", "The remaining notes are on the crystal's structure and ground state.", "r²SCAN puts the magnetic metals Cr, Fe and Co too low in energy beside many of their compounds, so one that has been made can seem unstable, most of all where that element is among its competing phases.", "r²SCAN can give a metal moments that are too large, or that the real one lacks, and can choose the wrong order."], "structure": {"cell": {"a": 4.21, "c": 5.065}, "sites": [["V", "2d", "1/3", "2/3", 0.171], ["Fe", "1a", 0, 0, 0], ["Fe", "1b", 0, 0, 0.5], ["Ru", "2d", "1/3", "2/3", 0.679]], "relaxed_in": "r²SCAN", "starting_structure": "a calculated one from the Alexandria database"}, "values": {"plasma_frequency_eV": 4.09, "rms_fermi_velocity_1e5_m_per_s": 4.01, "resistivity_times_mean_free_path_1e-16_ohm_m2": 12.4, "lowest_plasma_frequency_eV": 3.98, "highest_plasma_frequency_eV": 4.3, "resistivity_times_mean_free_path_along_best_axis_1e-16_ohm_m2": 11.2, "resistivity_times_mean_free_path_along_worst_axis_1e-16_ohm_m2": 13.1, "spin_polarisation_of_current_percent": 24}, "ground_state": {"method": "r²SCAN", "program": "dft", "energy_above_hull_meV_per_atom": 30, "magnetic_order": "ferrimagnetic"}, "notes_on_the_results": {"notes": ["The plasma frequency is 3.98 eV in the ab plane and 4.30 along c, with a root mean square of 4.09.", "The resistivity times λ is 13.1 × 10⁻¹⁶ Ω m² in the ab plane and 11.2 along c, with a harmonic mean of 12.4.", "The mean plasma frequency is 3.22 eV for the majority spin and 2.53 eV for the minority spin, which add in squares. In these sums the two spins have 0.33 and 0.18 states per eV and atom, with root-mean-square velocities of 3.93 and 4.14 × 10⁵ m/s. With one relaxation time, the current's spin polarisation is 24%, in favour of the majority spin."]}, "run_times": {"this_property": ["r²SCAN single point with band energies, 3 runs (6 atoms, 1,152 k-points, spin-polarised): from 11 s (bands at 306 k-points) to 18 s (bands at 320 k-points) on 16 vCPUs (AMD EPYC), summing to 41 s.", "BoltzTraP2, band interpolation and Boltzmann transport, 2 runs (6 atoms): 9 s (10 bands, 101 irreducible k-points) and 11 s (11 bands, 306 irreducible k-points) on 4 vCPUs (AMD EPYC).", "Together these used 12 vCPU-minutes."]}}